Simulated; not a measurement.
{"formula": "Co3CuN", "space_group": "Pm-3m", "property": "magnetocrystalline anisotropy and orbital moments", "method": {"name": "r²SCAN with spin–orbit coupling, by second variation with a local stand-in for r²SCAN's exchange–correlation kernel in the spins' response", "program": "dft", "known_error": "We haven't tested its orbital moments against measurements."}, "notes": ["Orbital moments are means over a site's atoms, within atomic spheres, in second variation, and positive where parallel to the atom's spin.", "The finest k-mesh has 686 points, with 42 empty bands and a smearing of 0.1 eV.", "The remaining notes are on the crystal's structure and ground state.", "r²SCAN can give a metal moments that are too large, or that the real one lacks, and can choose the wrong order.", "r²SCAN puts the magnetic metals Cr, Fe and Co too low in energy beside many of their compounds, so this crystal's energy above the hull may be too high."], "values": {"anisotropy_constant_MJ_per_m3": null, "spin_magnetisation_T": 1.11, "orbital_moments_μB": {"spins along a": {"Co": 0.049, "Cu": 0.004, "N": 0.003}}}, "structure": {"cell": {"a": 3.722}, "sites": [["Co", "3c", 0, 0.5, 0.5], ["Cu", "1a", 0, 0, 0], ["N", "1b", 0.5, 0.5, 0.5]], "relaxed_in": "r²SCAN", "starting_structure": "a calculated one from the Materials Cloud three-dimensional crystals database, as copied in the data set Massive Atomic Diversity"}, "ground_state": {"method": "r²SCAN", "program": "dft", "energy_above_hull_meV_per_atom": 51, "magnetic_order": "ferromagnetic"}, "notes_on_the_results": {"notes": ["Spin–orbit coupling is added to the collinear state by second variation. In r²SCAN the spin moments within atomic spheres are Co 1.57, N 0.14 μB.", "The crystal and its order are cubic, so to second order in the coupling no direction is favoured. The fourth-order constant that is left isn't calculated. In a metal it is usually some hundredths of a MJ/m³, but can be much more where an atom has a large orbital moment."]}, "run_times": {"this_property": ["r²SCAN single point with force-theorem magnetic anisotropy (5 atoms, 686 k-points, spin-polarised): 13 s on 4 vCPUs (AMD EPYC)."]}}